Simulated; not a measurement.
{"formula": "CaSnF6", "space_group": "P312", "property": "Bader charges", "method": {"name": "r²SCAN, with Bader's analysis of the density", "program": "our DFT code", "known_error": "In our tests on over 100 crystals, our DFT code's and VASP's mean charges of an element differed by 0.01 e in the median, and by about 0.3 e at most, in perchlorates, where our DFT code's match a calculation with all the electrons."}, "notes": ["A Bader charge is not an oxidation state: in a salt it's usually smaller, and in an alloy it also counts how the atoms share the space.", "Our own script averages the atoms' charges, and gives any maximum of the density on a bond between two like atoms of a non-metal or metalloid to those atoms.", "The values leave out spin–orbit coupling.", "The remaining notes are on the crystal's structure and ground state.", "The gap of a halide in r²SCAN is typically 25 to 35% too narrow, by our tests."], "caution": "The crystal's structure or ground state is in some doubt; see the notes after the results.", "structure": {"cell": {"a": 5.251, "c": 5.105}, "sites": [["Ca", "1a", 0, 0, 0], ["Sn", "1d", "1/3", "2/3", 0.5], ["F", "6l", 0.037, 0.3576, 0.2713]], "relaxed_in": "r²SCAN", "starting_structure": "a calculated one from the Alexandria database"}, "values": {"mean_charges_e": {"Ca": 1.72, "Sn": 2.86, "F": -0.76}, "mean_basin_volumes_Å3": {"Ca": 12.1, "Sn": 9.2, "F": 16.5}}, "ground_state": {"method": "r²SCAN", "program": "our DFT code", "energy_above_hull_meV_per_atom": 7, "magnetic_order": "none"}, "notes_on_the_results": {"notes": ["The remaining notes are on the crystal's structure and ground state.", "The crystal lies 7 meV per atom above another structure of this formula, one from the Materials Project in space group R-3."]}, "run_times": {"this_property": ["Our DFT code, r²SCAN single point with Bader charges (8 atoms, 392 k-points): 12 s on 4 vCPUs (AMD EPYC)."]}}